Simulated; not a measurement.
{"formula": "NaNbO3", "space_group": "Pbcm", "property": "effective masses", "method": {"name": "r²SCAN without spin–orbit coupling or phonons, as the bare bands' conductivity masses, averaged over each edge's carriers at 300 K", "program": "The DFT code and BoltzTraP2 26.3.1", "known_error": "We have no test on bands as narrow as its holes', whose masses depend strongly on the functional, and whose real carriers often hop as small polarons, while in our tests the electrons' masses of 12 semiconductors were 8% off HSE06's."}, "notes": ["A carrier's mass is the harmonic mean over directions.", "The distance to the next band is the least at one k-point, among the states within 0.1 eV of the edge.", "Coordinates of k are in the reciprocal axes of the conventional cell.", "The remaining notes are on the crystal's structure and ground state.", "The gap in r²SCAN is typically 20 to 30% too narrow, by our tests."], "caution": "Some of these results are doubtful; see the notes after them.", "structure": {"cell": {"a": 5.503, "b": 5.579, "c": 15.452}, "sites": [["Na", "4c", 0.2582, 0.25, 0], ["Na", "4d", 0.2598, 0.2034, 0.25], ["Nb", "8e", 0.2438, 0.724, 0.1252], ["O", "4c", 0.6827, 0.25, 0], ["O", "4d", 0.1812, 0.7752, 0.25], ["O", "8e", 0.0411, 0.0449, 0.1079], ["O", "8e", 0.4579, 0.0337, 0.6428]], "relaxed_in": "r²SCAN", "starting_structure": "a measured one from the Crystallography Open Database"}, "values": {"electron_mass_mₑ": 0.64, "electron_masses_by_direction_mₑ": {"along c": 0.38, "along b": 0.94, "along a": 0.98}, "electron_density_of_states_mass_mₑ": 1.4, "effective_density_of_conduction_states_at_300_K_per_cm3": 4.3e+19, "conduction_bottom_at": "Γ", "distance_to_the_next_conduction_band_eV": 0.0, "hole_mass_mₑ": 4.2, "hole_masses_by_direction_mₑ": {"along c": 3.2, "along b": 4.8, "along a": 5.0}, "hole_density_of_states_mass_mₑ": 11, "effective_density_of_valence_states_at_300_K_per_cm3": 9.7e+20, "valence_top_at": "zone-boundary point k = (0.5, 0.5, 0)", "distance_to_the_next_valence_band_eV": 0.0}, "ground_state": {"method": "r²SCAN", "program": "dft", "energy_above_hull_meV_per_atom": 0, "magnetic_order": "none"}, "notes_on_the_results": {"notes": ["The valence band comes within 0.02 eV of its top at Γ too.", "Two bands meet at the valence top, to within 5 meV.", "A check of the slopes at some points suggests that the interpolation makes the holes about 12% too heavy."]}, "run_times": {"this_property": ["r²SCAN single point with band energies, 6 runs (40 atoms, 18 k-points): from 15 s (bands at 33 k-points) to 98 s (bands at 252 k-points) on 16 vCPUs, summing to 6.7 min.", "r²SCAN single point with band energies (40 atoms, 18 k-points, bands at 1 k-point): 31 s on 4 vCPUs (Intel Xeon).", "BoltzTraP2, band interpolation and Boltzmann transport (40 atoms, 14 bands, 694 irreducible k-points): 13 s on 4 vCPUs (Intel Xeon).", "Together these used 1.8 vCPU-hours."]}}